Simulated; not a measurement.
{"formula": "Mg5In4Sn", "space_group": "P4/mmm", "property": "relaxed structure and formation energy", "method": {"name": "r²SCAN", "program": "dft", "known_error": "On alloys and other crystals with few anions or none in our tests, it missed measured formation enthalpies by 0.05 eV per atom and volumes by 1.5% on average. Its competing phases and elements may have used any of our builds. Put on one zero, their energies agreed within 0.13 meV per atom in nine of ten, but about one magnetic run in fifty ended in another state."}, "notes": ["A learned potential took the relaxation's first steps, and DFT finished it. No distortion of lower symmetry was looked for, except any that an order of spins or orbitals brings, so the crystal may be unstable against one.", "The values with spin–orbit coupling rest on a further run, with no atom moved. All the others leave it out.", "The hull is built from a list of measured and predicted phases of these elements, in the same method. Most of those were relaxed by a learned potential and then loosely by DFT, which in a few left the potential's cell as it was.", "The states at the Fermi level are averaged over about 0.1 eV.", "A label such as Mg1 counts that element's sites, in the structure's order.", "The formation energy is relative to hcp Mg, tetragonal In and grey Sn.", "Our list of phases has no other structure of this formula, so none was compared.", "r²SCAN puts grey tin, the reference for Sn, about 0.1 eV per atom too far below white tin, the metal (against the real difference in Mehl et al., arXiv:2010.07168). So a metal's formation energy can be about 0.1 eV too high for each Sn atom, as our fit to measured intermetallics also finds, with a wide scatter. That changes its energy above the hull only where elemental Sn is a competing phase."], "values": {"formation_energy_eV_per_atom": -0.126, "energy_above_hull_meV_per_atom": 38, "cohesive_energy_eV_per_atom": 2.27, "band_gap_eV": 0.0, "states_at_fermi_level_per_eV_per_atom": 0.35, "unenhanced_sommerfeld_coefficient_mJ_per_K2_per_mol_of_atoms": 0.81, "density_g_per_cm3": 5.09, "volume_Å3_per_atom": 22.83, "magnetic_order": "none", "formation_energy_with_spin_orbit_eV_per_atom": -0.127, "band_gap_with_spin_orbit_eV": 0.0, "states_at_fermi_level_with_spin_orbit_per_eV_per_atom": 0.35, "dimensions_of_bonding": 3, "is_polar": false, "nearest_neighbours_Å": {"Mg–In": 3.15, "Mg–Sn": 3.18}, "neighbours": {"Mg1": "8 In at 3.16 Å and 4 Mg at 3.23 Å [cuboctahedron]", "Mg2": "8 In at 3.16 Å and 4 Mg at 3.23 Å [cuboctahedron]", "Mg3": "4 In at 3.15 Å, 4 Sn at 3.18 Å and 4 Mg at 3.23 Å [cuboctahedron]", "In1": "8 Mg at 3.16 Å and 4 In at 3.23 Å [cuboctahedron]", "In2": "8 Mg (4 at 3.15 and 4 at 3.16 Å) and 4 In at 3.23 Å [cuboctahedron]", "Sn": "8 Mg at 3.18 Å and 4 Sn at 3.23 Å [cuboctahedron]"}, "lowest_mixture_of_other_formulas": [{"formula": "Mg3In4", "space_group": "Cmmm", "share_of_atoms": 0.7, "formation_energy_eV_per_atom": -0.123, "structure_is_by_analogy": true}, {"formula": "Mg2Sn", "space_group": "Fm-3m", "share_of_atoms": 0.3, "formation_energy_eV_per_atom": -0.26, "structure_is_from": "the Materials Project"}], "energy_above_that_mixture_meV_per_atom": 38}, "structure": {"cell": {"a": 3.235, "c": 21.814}, "sites": [["Mg", "1a", 0, 0, 0], ["Mg", "2g", 0, 0, 0.1998], ["Mg", "2g", 0, 0, 0.3987], ["In", "2h", 0.5, 0.5, 0.0999], ["In", "2h", 0.5, 0.5, 0.2995], ["Sn", "1d", 0.5, 0.5, 0.5]], "relaxed_in": "r²SCAN", "before_relaxation": {"source": "a calculated one from the Alexandria database", "space_group": "P4/mmm", "cell": {"a": 3.279, "c": 21.887}, "sites": [["Mg", "1a", 0, 0, 0], ["Mg", "2g", 0, 0, 0.2019], ["Mg", "2g", 0, 0, 0.402], ["In", "2h", 0.5, 0.5, 0.1009], ["In", "2h", 0.5, 0.5, 0.3029], ["Sn", "1d", 0.5, 0.5, 0.5]]}}, "notes_on_the_results": {"notes": ["The relaxed crystal is itself among the listed phases, one from Alexandria.", "No moments survive from a start with parallel spins."]}, "run_times": {"relaxation_and_ground_state": ["The learned potential PET-MAD, first guess at the structure, which DFT may not use (10 atoms): 13 s on 4 vCPUs (AMD EPYC).", "r²SCAN single point, 4 runs (10 atoms): from 6 s (144 k-points, light settings) to 12 s (144 k-points, spin-polarised, light settings) on 4 vCPUs (AMD EPYC), summing to 38 s.", "r²SCAN relaxation (10 atoms, 162 k-points, 6 steps): 21 s on 4 vCPUs (AMD EPYC).", "r²SCAN relaxation (10 atoms, 484 k-points, 4 steps): 11 s on 16 vCPUs (AMD EPYC).", "r²SCAN single point with band energies (10 atoms, 196 k-points, bands at 120 k-points): 11 s on 16 vCPUs (AMD EPYC).", "r²SCAN single point with density of states (10 atoms, 98 k-points, 784-point k-mesh for the density of states): 11 s on 4 vCPUs (AMD EPYC).", "r²SCAN+SOC single point with density of states (10 atoms, 98 k-points, 784-point k-mesh for the density of states): 20 s on 16 vCPUs (AMD EPYC).", "Together these used 17 vCPU-minutes."]}}